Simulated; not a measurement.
{"formula": "Zr3FeSi3", "space_group": "C2/m", "property": "Bader charges", "method": {"name": "r²SCAN, with Bader's analysis of the density", "program": "our DFT code", "known_error": "In our tests on over 100 crystals, our DFT code's and VASP's mean charges of an element differed by 0.01 e in the median, and by about 0.3 e at most, in perchlorates, where our DFT code's match a calculation with all the electrons."}, "notes": ["Sites are numbered by element in the order of the structure's list, and are given only where an element's atoms differ by 0.05 e or more.", "A Bader charge is not an oxidation state: in a salt it's usually smaller, and in an alloy it also counts how the atoms share the space.", "Our own script averages the atoms' charges, and gives any maximum of the density on a bond between two like atoms of a non-metal or metalloid to those atoms.", "Electrons between the atoms, as in an electride, count as an atom's unless the density has a maximum there.", "The remaining notes are on the crystal's structure and ground state.", "r²SCAN puts the magnetic metals Cr, Fe and Co too low in energy beside many of their compounds, so one that has been made can seem unstable, most of all where that element is among its competing phases.", "r²SCAN can give a metal moments that are too large, or that the real one lacks, and can choose the wrong order."], "caution": "The crystal's structure or ground state is in some doubt; see the notes after the results.", "values": {"mean_charges_e": {"Zr": 1.4, "Fe": -0.48, "Si": -1.24}, "charges_of_unlike_sites_e": {"Zr1": 1.48, "Zr2": 1.35, "Zr3": 1.36, "Si1": -0.87, "Si2": -1.41, "Si3": -1.43}, "mean_basin_volumes_Å3": {"Zr": 14.9, "Fe": 13.8, "Si": 19.4}}, "structure": {"cell": {"a": 9.967, "b": 3.855, "c": 12.983, "beta": 110.49}, "sites": [["Zr", "4i", 0.0244, 0, 0.3782], ["Zr", "4i", 0.1063, 0, 0.9204], ["Zr", "4i", 0.2461, 0, 0.2261], ["Fe", "4i", 0.2646, 0, 0.5915], ["Si", "4i", 0.3661, 0, 0.4521], ["Si", "4i", 0.3858, 0, 0.9251], ["Si", "4i", 0.4613, 0, 0.7649]], "relaxed_in": "r²SCAN", "starting_structure": "a calculated one from the Alexandria database"}, "ground_state": {"method": "r²SCAN", "program": "our DFT code", "energy_above_hull_meV_per_atom": 9, "magnetic_order": "antiferromagnetic"}, "notes_on_the_results": {"notes": ["The remaining notes are on the crystal's structure and ground state.", "In its magnetic order, a distortion shifts atoms by up to 0.03 Å, which is averaged out in the structure that is given."]}, "run_times": {"this_property": ["Our DFT code, r²SCAN single point with Bader charges (28 atoms, 240 k-points, spin-polarised): 3.6 min on 16 vCPUs (AMD EPYC)."]}}